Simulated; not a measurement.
{"formula": "CaCu2O4", "space_group": "Pmna", "property": "relaxed structure and formation energy", "method": {"name": "r²SCAN", "program": "dft", "known_error": "On oxides and halides in our tests, it missed measured formation enthalpies by 0.07 eV per atom and volumes by 1% on average. Its competing phases and elements may have used any of our builds. Put on one zero, their energies agreed within 0.13 meV per atom in nine of ten, but about one magnetic run in fifty ended in another state."}, "notes": ["A learned potential took the relaxation's first steps, and DFT finished it. No distortion of lower symmetry was looked for, except any that an order of spins or orbitals brings, so the crystal may be unstable against one.", "The hull is built from a list of measured and predicted phases of these elements, in the same method. Most of those were relaxed by a learned potential and then loosely by DFT, which in a few left the potential's cell as it was.", "In our tests the cohesive energies of 22 transition metals missed by 0.4 eV per atom on average, and a compound carries its elements' errors in proportion.", "A label such as O1 counts that element's sites, in the structure's order.", "The formation energy is relative to fcc Ca, fcc Cu and O₂ molecules.", "In our tests on oxides and fluorides of Cu or Ag that is beyond divalent, the gap in r²SCAN was typically 45 to 65% narrower than HSE06's, which may itself be too wide."], "structure": {"cell": {"a": 5.255, "b": 3.939, "c": 8.232}, "sites": [["Ca", "2a", 0, 0, 0], ["Cu", "4h", 0, 0.3242, 0.3596], ["O", "4f", 0.2681, 0.5, 0], ["O", "4g", 0.25, 0.0998, 0.25]], "relaxed_in": "r²SCAN", "before_relaxation": {"source": "a calculated one from the Alexandria database", "space_group": "Pmna", "cell": {"a": 5.311, "b": 4.01, "c": 8.335}, "sites": [["Ca", "2a", 0, 0, 0], ["Cu", "4h", 0, 0.3253, 0.3593], ["O", "4f", 0.2665, 0.5, 0], ["O", "4g", 0.25, 0.0997, 0.25]]}}, "values": {"formation_energy_eV_per_atom": -1.455, "energy_above_hull_meV_per_atom": 47, "cohesive_energy_eV_per_atom": 4.49, "band_gap_eV": 1.16, "gap_is_direct": false, "least_direct_gap_eV": 1.19, "density_g_per_cm3": 4.51, "volume_Å3_per_atom": 12.17, "magnetic_order": "none", "dimensions_of_bonding": 3, "is_polar": false, "nearest_neighbours_Å": {"Cu–O": 1.82, "Ca–O": 2.42}, "neighbours": {"Ca": "8 O (4 at 2.42 and 4 at 2.47 Å) [CaO₈ cube]", "Cu": "4 O at 1.82 Å [CuO₄ square, angles 84 to 92°]", "O1": "2 Cu at 1.82 Å (96° apart) and 2 Ca at 2.42 Å", "O2": "2 Cu at 1.82 Å (122° apart) and 2 Ca at 2.47 Å"}, "shortest_distances_of_other_pairs_Å": {"Cu–Cu": 2.69, "Ca–Cu": 3.14, "Ca–Ca": 3.94}, "lowest_mixture_of_other_formulas": [{"formula": "Ca2Cu2O5", "space_group": "Pna2_1", "share_of_atoms": 0.643, "formation_energy_eV_per_atom": -1.87, "structure_is_from": "the Materials Project"}, {"formula": "Cu3O4", "space_group": "P2_1/c", "share_of_atoms": 0.333, "formation_energy_eV_per_atom": -0.668, "structure_is_by_analogy": true}, {"formula": "O2", "space_group": "C2/m", "share_of_atoms": 0.024, "formation_energy_eV_per_atom": -0.028, "structure_is_from": "the Materials Project"}], "energy_above_that_mixture_meV_per_atom": -29}, "notes_on_the_results": {"notes": ["Through its 8 O, Ca shares edges with 2 Ca and 6 Cu, and corners with 4 Ca and 4 Cu. Through its 4 O, Cu shares edges with 3 Ca and 1 Cu, and corners with 2 Ca and 2 Cu (Cu–O–Cu 122°).", "The crystal lies 47 meV per atom above another structure of this formula, one from the Materials Project in space group I4_1/a. That structure has a formation energy of −1.502 eV per atom and 10.9 Å³ per atom, and is listed with 14 atoms in its primitive cell. On its own mesh of k-points, that structure's gap is 1.0 eV in r²SCAN (a full calculation, which looks between those k-points, may find it up to 1 eV narrower, or closed).", "No lower state came from starting with parallel or opposed spins.", "The band gap is indirect, from the zone-boundary point k = (0.5, 0, 0) to a point near k = (0.4, 0, 0). At their nearest, the two edges' k-points lie 0.12 Å⁻¹ apart. The least direct gap lies at a point near k = (0.4, 0, 0). Here k is in the reciprocal axes of the conventional cell."]}, "run_times": {"relaxation_and_ground_state": ["The learned potential PET-MAD, first guess at the structure, which DFT may not use (14 atoms): 14 s on 4 vCPUs (AMD EPYC).", "r²SCAN single point, 4 runs (14 atoms): from 6 s (36 k-points, light settings) to 15 s (210 k-points) on 4 vCPUs (AMD EPYC), summing to 45 s.", "r²SCAN relaxation (14 atoms, 48 k-points, 5 steps): 11 s on 4 vCPUs (AMD EPYC).", "r²SCAN single point with band energies, 3 runs (14 atoms, 48 k-points): from 9 s (bands at 7 k-points) to 17 s (bands at 86 k-points) on 4 vCPUs (AMD EPYC), summing to 37 s.", "Together these used 7.1 vCPU-minutes."]}}